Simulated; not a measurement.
{"material": "amorphous SiO₂/largely crystalline HfO₂ with an oxide layer of 75% Na and 25% Ta", "family": "dipole layers between amorphous silica and largely crystalline hafnia", "design": {"dopant": "Na", "codopant": "Ta", "share": 25}, "added_cations_1e14_per_cm2": {"Na": 5.44, "Ta": 1.81}, "method": "Learned potentials made this structure. NEP89 quenched the two films, and PET-MAD relaxed them, and then, with every mass set to 25 u, melted the middle of the stack at 5000 K, held it at 3200 K for 4.5 ps, cooled it to 1400 K in 9 ps and then to 100 K, and relaxed it. r²SCAN at 500 eV (PAW, Γ point, dipole correction) then relaxed it for up to 12 steps, towards 0.12 eV/Å. Atoms tagged 0 stayed where the potentials put them, and those tagged 2 moved as one body. The undoped stacks' and crystalline oxides' values were calculated beforehand in the DFT code, with the same PAW files. A threshold shift is the vacuum step of a blank, which is the same stack with a layer of HfO₂, less this stack's.", "check_against_measurements": "This method missed its check: for six elements, differences between mean shifts were 0.32 V off, where 0.25 was allowed and predicting no change gives 0.44. That supports a large change's direction, and not its size. The other quantities are unchecked. No measured shift was compared for Na.", "limits": "There is no silicon channel, gate metal or fixed charge, and the layer was put at the interface by hand. The potentials have no explicit long-range electrostatics. PET-MAD's energies favour large dipoles more than r²SCAN's do, so it probably exaggerates differences between layers. The slab's free faces can set its gap. The melt's height is fixed by an assumed volume for each oxide, which the added thickness mostly repeats.", "note": "This is one small glass. Its step scatters from glass to glass by 0.6 to 1.2 V, depending on the layer, so only the mean of many is a prediction. A state's shares are as the DFT code divides it among the atoms, and another division would give other shares.", "zero_of_the_shifts": "The blank only adds HfO₂ to HfO₂, which should shift nothing, yet its vacuum step lies 0.26 ± 0.05 V from that of the stack with no layer, for an unknown cause. So the zero of these shifts is unsure by about that much, and those from the blank were mostly more negative than the measured ones.", "threshold_shift_of_all_cells_V": {"mean": -1.334, "standard_error": 0.088, "cells": 127, "mean_from_the_stack_with_no_layer": -1.066}, "r2SCAN": {"vacuum_step_hafnia_less_silica_eV": 0.67, "slab_gap_eV": 3.259, "highest_filled_state_shares": {"O": 0.93, "Si": 0.0, "Hf": 0.03, "Na": 0.0, "Ta": 0.03}, "lowest_empty_state_shares": {"O": 0.66, "Si": 0.3, "Hf": 0.0, "Na": 0.04, "Ta": 0.0}, "threshold_shift_V": -2.492, "largest_force_left_eV_per_angstrom": 0.062, "dopants": {"Na": {"effective_coordination_number": 3.93, "oxygen_bond_angstrom": 2.368, "share_of_its_oxygens_on_Si": 0.57, "share_of_its_oxygens_on_Hf": 0.61}, "Ta": {"effective_coordination_number": 4.03, "oxygen_bond_angstrom": 1.887, "share_of_its_oxygens_on_Si": 0.12, "share_of_its_oxygens_on_Hf": 0.62}}, "Si_O_Si_bridges": 42, "oxygens_on_one_Si": 12, "O_O_bonds": 0}, "structure_from_the_learned_potentials": {"cell_angstrom": [10.5, 10.5, 29.0], "elements": "O O Si O O O O O O Si Si Si Si O O Si O Si O O O Si Si O O Si O O Si O O O O Si O Si Si O O Si O O O O O O O O Si O O O Si O O O O Si Si Si Si O Si Si O O O O O Si O O Hf O O Hf O Hf Hf O O O Hf Hf O O Hf O Hf O Hf O O O Hf O Hf O O O O O Hf O O O O O O O O O O O O O O O O Hf O O Hf Hf O O O Hf O O Hf Hf O O O Hf O O Hf Hf O Hf Hf Hf Na Na Na Na Ta O Ta Na O O O O O Na O O", "tags": "1100100101001000111011101110101010011110011010010110010101100001001110102121212121212111222222121111122122221112111121111112112222112222122121221111111111111111", "positions_angstrom": [[10.017, 3.12, 13.582], [4.62, 8.277, 10.171], [0.344, 5.976, 6.424], [9.718, 9.804, 5.612], [4.62, 2.02, 10.24], [4.152, 6.838, 8.11], [7.251, 0.693, 5.496], [6.544, 6.676, 11.389], [0.529, 8.757, 7.731], [0.011, 7.065, 13.613], [0.458, 9.596, 9.103], [3.5, 6.407, 6.683], [4.987, 7.356, 11.49], [6.832, 5.11, 6.974], [0.654, 3.058, 8.155], [5.507, 4.121, 6.842], [6.87, 10.389, 9.998], [9.611, 9.215, 11.578], [7.777, 5.648, 9.317], [6.113, 8.684, 8.116], [1.959, 2.47, 10.364], [5.699, 3.086, 9.741], [7.091, 5.3, 10.735], [4.323, 5.068, 6.227], [2.321, 8.713, 12.639], [1.834, 9.677, 11.527], [5.067, 8.142, 12.896], [5.189, 3.599, 8.35], [0.639, 2.129, 9.457], [5.562, 2.706, 5.97], [3.815, 6.293, 11.795], [8.28, 10.356, 7.7], [4.257, 5.774, 14.587], [6.818, 10.139, 8.383], [4.544, 0.043, 5.58], [3.26, 1.788, 11.056], [4.806, 1.252, 13.427], [2.953, 0.238, 11.131], [9.582, 9.248, 9.944], [5.759, 1.071, 6.133], [3.595, 9.379, 7.731], [5.864, 5.922, 16.677], [7.247, 2.626, 9.711], [9.48, 6.137, 7.353], [3.63, 2.213, 12.596], [8.721, 3.647, 7.704], [3.735, 7.748, 5.722], [1.597, 8.924, 10.072], [0.486, 8.895, 6.097], [9.846, 2.485, 10.343], [8.166, 4.309, 11.49], [1.92, 6.02, 6.901], [4.563, 8.34, 8.535], [7.939, 1.586, 11.894], [1.916, 9.595, 5.652], [5.72, 4.386, 10.732], [0.292, 7.362, 5.527], [4.512, 5.295, 16.1], [7.095, 0.231, 11.572], [8.717, 0.44, 6.228], [3.476, 9.358, 6.102], [0.119, 4.393, 5.945], [10.071, 3.192, 6.939], [8.374, 2.779, 10.913], [9.642, 1.796, 6.227], [0.574, 0.648, 8.727], [4.394, 3.647, 16.062], [8.114, 9.554, 12.139], [5.697, 0.371, 12.364], [8.234, 5.179, 7.841], [0.341, 10.275, 11.918], [5.866, 0.78, 7.73], [6.665, 5.89, 21.977], [8.968, 5.78, 16.619], [4.916, 7.003, 21.686], [2.488, 7.464, 17.342], [6.663, 4.516, 23.449], [6.245, 2.467, 16.126], [1.417, 3.226, 23.077], [7.937, 7.478, 18.258], [3.166, 4.517, 23.448], [3.802, 3.311, 19.215], [8.416, 8.476, 23.073], [3.303, 10.427, 16.288], [1.418, 9.731, 21.49], [4.774, 9.384, 17.421], [8.788, 9.106, 19.466], [10.309, 5.635, 19.758], [3.164, 5.89, 21.974], [3.165, 9.766, 23.449], [10.166, 0.643, 21.973], [10.166, 4.519, 23.45], [3.166, 2.076, 23.504], [6.666, 7.326, 23.502], [1.469, 9.456, 19.466], [1.417, 4.48, 21.493], [5.616, 3.463, 19.748], [10.464, 8.189, 19.569], [1.236, 3.59, 18.346], [10.047, 7.757, 12.15], [1.748, 9.576, 17.399], [8.414, 4.481, 21.494], [8.416, 3.226, 23.076], [6.742, 9.608, 19.118], [10.166, 2.078, 23.501], [3.165, 7.325, 23.499], [4.916, 1.754, 21.686], [10.166, 7.329, 23.501], [9.004, 9.592, 17.449], [8.842, 4.001, 18.294], [6.33, 3.552, 17.878], [8.414, 9.73, 21.489], [7.612, 8.178, 15.614], [10.12, 0.282, 19.755], [6.358, 1.538, 19.79], [3.117, 0.307, 19.838], [8.415, 7.005, 21.685], [4.007, 0.322, 14.454], [0.664, 6.757, 17.279], [6.849, 9.27, 17.056], [2.756, 7.92, 19.204], [6.538, 5.352, 19.803], [7.362, 5.46, 17.953], [6.665, 0.64, 21.976], [4.372, 1.355, 17.472], [3.243, 5.572, 17.102], [10.165, 9.769, 23.442], [1.417, 8.476, 23.073], [4.915, 9.728, 21.492], [1.417, 1.757, 21.686], [9.384, 7.756, 16.496], [2.932, 3.053, 17.47], [4.917, 4.478, 21.491], [6.666, 2.076, 23.502], [6.666, 9.767, 23.448], [4.916, 8.474, 23.075], [10.394, 8.156, 14.796], [8.415, 1.757, 21.685], [3.165, 0.64, 21.977], [3.316, 7.372, 13.748], [1.415, 7.006, 21.684], [4.98, 0.153, 19.11], [10.165, 5.891, 21.977], [4.917, 3.225, 23.075], [8.71, 2.187, 19.461], [1.738, 6.642, 11.022], [0.031, 0.756, 16.977], [1.579, 2.68, 14.318], [10.459, 4.944, 18.088], [6.862, 0.637, 16.438], [9.436, 4.247, 14.839], [7.264, 7.684, 13.517], [5.704, 2.356, 14.137], [1.47, 6.396, 13.474], [0.39, 4.109, 15.967], [3.146, 8.301, 15.553], [2.106, 1.58, 16.301], [4.721, 4.337, 12.914], [7.836, 3.454, 15.514], [9.341, 5.95, 13.864]]}, "structure_after_r2SCAN": {"cell_angstrom": [10.5, 10.5, 29.0], "elements": "O O Si O O O O O O Si Si Si Si O O Si O Si O O O Si Si O O Si O O Si O O O O Si O Si Si O O Si O O O O O O O O Si O O O Si O O O O Si Si Si Si O Si Si O O O O O Si O O Hf O O Hf O Hf Hf O O O Hf Hf O O Hf O Hf O Hf O O O Hf O Hf O O O O O Hf O O O O O O O O O O O O O O O O Hf O O Hf Hf O O O Hf O O Hf Hf O O O Hf O O Hf Hf O Hf Hf Hf Na Na Na Na Ta O Ta Na O O O O O Na O O", "tags": "1100100101001000111011101110101010011110011010010110010101100001001110102121212121212111222222121111122122221112111121111112112222112222122121221111111111111111", "positions_angstrom": [[10.023, 3.132, 13.524], [4.623, 8.274, 10.165], [0.344, 5.976, 6.424], [9.718, 9.804, 5.612], [4.626, 2.008, 10.217], [4.152, 6.838, 8.11], [7.251, 0.693, 5.496], [6.557, 6.677, 11.369], [0.529, 8.757, 7.731], [0.034, 7.036, 13.599], [0.458, 9.596, 9.103], [3.5, 6.407, 6.683], [4.993, 7.341, 11.485], [6.832, 5.11, 6.974], [0.654, 3.058, 8.155], [5.507, 4.121, 6.842], [6.884, 10.384, 9.99], [9.634, 9.194, 11.575], [7.788, 5.643, 9.312], [6.113, 8.684, 8.116], [1.974, 2.457, 10.352], [5.709, 3.08, 9.742], [7.098, 5.295, 10.736], [4.323, 5.068, 6.227], [2.366, 8.665, 12.592], [1.862, 9.639, 11.502], [5.08, 8.118, 12.895], [5.189, 3.599, 8.35], [0.649, 2.126, 9.461], [5.562, 2.706, 5.97], [3.841, 6.257, 11.767], [8.28, 10.356, 7.7], [4.296, 5.745, 14.571], [6.818, 10.139, 8.383], [4.544, 0.043, 5.58], [3.276, 1.762, 11.048], [4.821, 1.208, 13.431], [2.961, 0.215, 11.086], [9.588, 9.242, 9.937], [5.759, 1.071, 6.133], [3.595, 9.379, 7.731], [5.941, 5.864, 16.643], [7.258, 2.625, 9.707], [9.48, 6.137, 7.353], [3.649, 2.166, 12.587], [8.721, 3.647, 7.704], [3.735, 7.748, 5.722], [1.608, 8.908, 10.04], [0.486, 8.895, 6.097], [9.852, 2.489, 10.334], [8.18, 4.308, 11.478], [1.92, 6.02, 6.901], [4.563, 8.34, 8.535], [7.949, 1.57, 11.884], [1.916, 9.595, 5.652], [5.732, 4.375, 10.733], [0.292, 7.362, 5.527], [4.576, 5.251, 16.08], [7.112, 0.211, 11.571], [8.717, 0.44, 6.228], [3.476, 9.358, 6.102], [0.119, 4.393, 5.945], [10.071, 3.192, 6.939], [8.384, 2.773, 10.921], [9.642, 1.796, 6.227], [0.574, 0.648, 8.727], [4.47, 3.608, 16.044], [8.137, 9.54, 12.13], [5.705, 0.344, 12.341], [8.234, 5.179, 7.841], [0.372, 10.248, 11.9], [5.866, 0.78, 7.73], [6.768, 5.839, 21.989], [9.043, 5.738, 16.557], [5.019, 6.953, 21.698], [2.573, 7.425, 17.354], [6.766, 4.466, 23.461], [6.304, 2.406, 16.136], [1.52, 3.176, 23.089], [8.041, 7.423, 18.215], [3.269, 4.467, 23.46], [3.905, 3.279, 19.204], [8.519, 8.426, 23.085], [3.364, 10.388, 16.304], [1.521, 9.681, 21.502], [4.836, 9.328, 17.42], [8.875, 9.094, 19.467], [10.427, 5.574, 19.736], [3.267, 5.839, 21.987], [3.268, 9.716, 23.461], [10.269, 0.593, 21.985], [10.268, 4.469, 23.462], [3.269, 2.026, 23.516], [6.769, 7.276, 23.514], [1.56, 9.378, 19.499], [1.52, 4.43, 21.505], [5.708, 3.422, 19.755], [10.527, 8.14, 19.579], [1.318, 3.534, 18.322], [10.076, 7.735, 12.128], [1.836, 9.515, 17.426], [8.517, 4.431, 21.506], [8.519, 3.175, 23.089], [6.816, 9.518, 19.119], [10.269, 2.027, 23.513], [3.268, 7.275, 23.512], [5.019, 1.704, 21.699], [10.269, 7.278, 23.513], [9.072, 9.562, 17.445], [8.933, 3.971, 18.26], [6.414, 3.492, 17.872], [8.517, 9.68, 21.501], [7.701, 8.147, 15.598], [10.22, 0.246, 19.736], [6.453, 1.489, 19.785], [3.221, 0.233, 19.839], [8.518, 6.955, 21.698], [4.009, 0.268, 14.43], [0.752, 6.719, 17.255], [6.916, 9.202, 17.05], [2.829, 7.834, 19.221], [6.642, 5.302, 19.783], [7.445, 5.407, 17.932], [6.768, 0.59, 21.988], [4.451, 1.313, 17.456], [3.318, 5.527, 17.094], [10.268, 9.719, 23.455], [1.52, 8.426, 23.085], [5.018, 9.677, 21.504], [1.52, 1.707, 21.698], [9.461, 7.727, 16.501], [3.027, 3.016, 17.468], [5.02, 4.428, 21.503], [6.769, 2.026, 23.515], [6.769, 9.717, 23.46], [5.019, 8.423, 23.087], [10.445, 8.13, 14.771], [8.518, 1.706, 21.697], [3.268, 0.59, 21.989], [3.337, 7.344, 13.767], [1.518, 6.956, 21.696], [5.08, 0.106, 19.112], [10.268, 5.841, 21.989], [5.02, 3.174, 23.087], [8.836, 2.239, 19.545], [1.732, 6.582, 11.084], [0.117, 0.812, 17.201], [1.527, 2.528, 14.345], [10.555, 4.905, 18.066], [6.897, 0.569, 16.418], [9.471, 4.226, 14.83], [7.277, 7.638, 13.537], [5.731, 2.301, 14.134], [1.499, 6.372, 13.451], [0.441, 4.036, 15.928], [3.186, 8.266, 15.54], [2.174, 1.533, 16.326], [4.716, 4.284, 12.938], [7.884, 3.396, 15.494], [9.368, 5.921, 13.82]]}, "run_times": ["melt and quench of 2 cells with the learned potential PET-MAD, 64 runs (160 atoms): 1,994 to 6,026 s each on 4 vCPUs (AMD EPYC, Intel Xeon).", "r²SCAN relaxation, 127 runs (160 atoms): 106 to 1,113 s each on 16 vCPUs (AMD EPYC, Intel Xeon).", "HSE06 single point, 4 runs (160 atoms): 590 to 739 s each on 16 vCPUs (AMD EPYC, Intel Xeon)."]}